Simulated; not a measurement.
{"formula": "Ti3SeBr7", "space_group": "P3", "property": "one free layer's structure and bands, and the energy to peel it off the crystal", "method": {"name": "r²SCAN+U+rVV10 (U = 1.4 eV on Ti), with HSE06 for the gap that is marked so", "program": "dft", "known_error": "Layers with moments or a Hubbard U are all but untested against measurement, and in our tests of r²SCAN+rVV10 on others its exfoliation energies lay within the wide scatter of measurements for three crystals and 35% under the one measurement for a fourth, the gaps of 11 monolayers were on average a fifth narrower than tunnelling spectra give on a substrate (which itself narrows them), and the ionisation energies of three dichalcogenides were within 0.15 eV of the usual values on a substrate, so that with the narrow gaps their affinities came out 0.4 to 0.6 eV too large, while wide-gap BN's ionisation energy was 1.5 eV too small. Those tests were all without HSE06."}, "notes": ["A layer's two faces differ, and the crystal's layers all point one way, so the free layer's energy includes that of the field across it, which the crystal lacks.", "The layer is polar, so its ionisation energies and affinities are for its lower face and then its upper one, by the heights in its structure.", "The layer's gap and levels depend on the Hubbard U, and on the program: in our tests on three such layers, two programs' gaps differed by 0.03 to 0.5 eV.", "The layer's values leave out spin–orbit coupling.", "The free layer keeps the order of spins that it has within the crystal, and no other was tried.", "The shortest contact between the crystal's layers is Se–Br.", "The layer was relaxed with about 14 Å of vacuum between its images, keeping its symmetry, and wasn't tested for distortions or unstable vibrations. Its cell is converged to about 0.3% by its stress, with any steps made between relaxations in fixed cells.", "The space group and the ground state are the bulk crystal's, as are the sizes of the errors in the later notes, though their warnings about the method hold for the layer too.", "The remaining notes are on the crystal's structure and ground state.", "In our tests on five chlorides and bromides, the gap in r²SCAN with a U was up to 1.5 eV too narrow.", "r²SCAN+U+rVV10 can choose the wrong magnetic order, or give one to a crystal that really has none.", "A U can give moments to a compound with one d electron that really has none, as it does the metal SrVO₃, and VO₂, whose ions really pair.", "With a U, an order of the d orbitals can distort a crystal far more than it really does."], "caution": "The crystal's structure or ground state is in some doubt; see the notes after the results.", "values": {"exfoliation_energy_meV_per_Å2": 13.9, "exfoliation_energy_meV_per_atom": 61, "layer_band_gap_eV": 1.55, "layer_band_gap_hse06_eV": 2.35, "layer_ionisation_energy_eV": [6.04, 6.35], "layer_electron_affinity_eV": [4.49, 4.79], "layer_step_in_vacuum_level_eV": 0.3, "layer_magnetic_order": "ferromagnetic", "layer_net_moment_μB_per_formula_unit": 3.0, "layer_thickness_between_outermost_nuclei_Å": 3.08, "layer_strain_when_freed_percent": 0.0, "layer_spacing_in_the_crystal_Å": 6.2, "shortest_contact_between_layers_Å": 3.79}, "structure": {"free_layer": {"layer_group_in_its_standard_setting": "p3", "cell": {"a": 7.44, "b": 12.885, "gamma": 90.0}, "columns": ["element", "x", "y", "height_Å", "moment_within_its_sphere_μB"], "atoms": [["Ti", 0.238, 0.5878, 0.013, 0.88], ["Ti", 0.2627, 0.0871, 0.013, 0.88], ["Ti", 0.4993, 0.3251, 0.013, 0.88], ["Ti", 0.738, 0.0878, 0.013, 0.88], ["Ti", 0.7627, 0.5871, 0.013, 0.88], ["Ti", 0.9993, 0.8251, 0.013, 0.88], ["Se", 0.0, 0.6667, 1.542, -0.03], ["Se", 0.5, 0.1667, 1.542, -0.03], ["Br", 0.0, 0.0, -1.542, 0.0], ["Br", 0.5, 0.5, -1.542, 0.0], ["Br", 0.0075, 0.5036, -1.54, -0.02], ["Br", 0.2409, 0.752, -1.54, -0.02], ["Br", 0.2516, 0.2445, -1.54, -0.02], ["Br", 0.5075, 0.0036, -1.54, -0.02], ["Br", 0.7409, 0.252, -1.54, -0.02], ["Br", 0.7516, 0.7445, -1.54, -0.02], ["Br", 0.247, 0.9199, 1.415, -0.02], ["Br", 0.2564, 0.4166, 1.415, -0.02], ["Br", 0.4967, 0.6636, 1.415, -0.02], ["Br", 0.747, 0.4199, 1.415, -0.02], ["Br", 0.7564, 0.9166, 1.415, -0.02], ["Br", 0.9967, 0.1636, 1.415, -0.02]], "relaxed_in": "r²SCAN+U+rVV10 (U = 1.4 eV on Ti)"}, "bulk_crystal": {"cell": {"a": 7.439, "c": 6.203}, "sites": [["Ti", "3d", 0.1579, 0.3171, 0], ["Se", "1a", 0, 0, 0.2451], ["Br", "1b", "1/3", "2/3", 0.7515], ["Br", "3d", 0.0059, 0.4996, 0.2282], ["Br", "3d", 0.3277, 0.1712, 0.7515]], "relaxed_in": "r²SCAN+U+rVV10 (U = 1.4 eV on Ti)", "starting_structure": "a calculated one, made by putting other elements into a structure from the Materials Project or the Crystallography Open Database and relaxing it with the learned potential PET-OMat"}}, "ground_state": {"method": "r²SCAN+U+rVV10", "program": "dft", "energy_above_hull_meV_per_atom": 10, "magnetic_order": "ferromagnetic", "kind_of_order_is_decided_in_this_method": false}, "notes_on_the_results": {"notes": ["Whether the layer's gap is direct is left open, since its cell is nearly 2 copies of a smaller one.", "In HSE06, by the DFT code, at the same positions and without spin–orbit coupling or a dipole correction, the layer's gap is 2.35 eV. The crystal's gap in HSE06 is 2.27 eV.", "The cell given is the layer's magnetic one, with 2 times the area of its chemical cell.", "Its electrons with a Hubbard U keep the orbitals that they fill in the crystal.", "The remaining notes are on the crystal's structure and ground state.", "The crystal's relaxation began in space group P3m1 with 11 atoms in the primitive cell, and didn't keep that symmetry.", "The magnetic order is undecided, since an order that lay near or below parallel spins in rougher runs has no final run on this structure."]}, "run_times": {"this_property": ["r²SCAN+U+rVV10 single point, 9 runs (22 atoms, spin-polarised): from 30 s to 49 s (both of those: 30 k-points) on 16 vCPUs, summing to 5.4 min.", "r²SCAN+U+rVV10 relaxation in a fixed cell, 4 runs (22 atoms, 6 k-points, spin-polarised, cell with vacuum): from 45 s to 57 s (both of those: 4 steps) on 16 vCPUs (AMD EPYC), summing to 3.4 min.", "r²SCAN+U+rVV10 single point with band energies, 2 runs (22 atoms, 6 k-points, spin-polarised, cell with vacuum): 1.8 min (bands at 43 k-points) and 3.1 min (bands at 57 k-points) on 16 vCPUs (AMD EPYC).", "HSE06 single point with band energies (22 atoms, 4 k-points, bands at 5 k-points, spin-polarised, cell with vacuum): 3.0 min on 32 vCPUs (AMD EPYC).", "HSE06 single point with band energies (11 atoms, 36 k-points, bands at 4 k-points, spin-polarised): 1.8 min on 16 vCPUs (AMD EPYC).", "Together these used 5.7 vCPU-hours."]}}